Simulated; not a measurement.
{"property": "energy of a planar fault in a random alloy", "host": "GaN", "host_structure": "wurtzite", "alloy": "Ga(1−x)B(x)N at x = 0.083", "fault": "I2 stacking fault on (0 0 0 1)", "series": ["The I2 stacking fault on (0 0 0 1) in wurtzite Ga(1−x)B(x)N", "The I2 stacking fault on (0 0 0 1) in wurtzite GaN with a guest on a twelfth of the sites of Ga"], "definition": "The energy is the excess over the same cell before it slips, for each unit of area. It's the mean over six planes, each slipped in turn in its three directions, with no atoms changing places, and so with no segregation. The alloy is taken as random, in the host's structure, and needn't be stable so.", "method": "r²SCAN, with plane waves and PAW, in a leaning periodic cell of 144 atoms with no vacuum, and one fault in its 15 Å. The cell is a special quasirandom one of our own making, with as many guests in each plane, annealed so that their pairs, and the changes in those on slipping, are near a random alloy's. Its volume and c/a and atoms were relaxed. After each slip the atoms and the cell's height relaxed again. The plane waves faded out smoothly about a cutoff of 510 eV, with Gaussian smearing of 0.02 eV, and energies are taken to zero width. It was relaxed on 2×2×1 k-points, and its energy is on 3×3×2. The DFT code's search for lower electronic states ran on each final structure, and included magnetic ones. HSE06 and PBEsol repeated every slip as single points on r²SCAN's structures, at 480 and 480 eV. The structures were scaled by 1.000 for PBEsol, which brings the pure host to that functional's own volume. HSE06 took the coarser mesh, and its energies add r²SCAN's change from that to the finer one. There is no spin–orbit coupling, and no vibration or temperature. r²SCAN took 3 such cells, from different seeds, and the energy is their mean. The other methods took the first alone, and add r²SCAN's change from that to the mean. The details below are the first's.", "known_errors": "The changes from the pure host missed their check against six measured alloys, of Cu, Ag, Ni and Ge. All fell, as measured, but five fell too far, and the median error was 91% (19 mJ/m²). In Cu that can take the energy below zero, where the measured ones stay positive. The one semiconductor was GeSi, whose measured change is within its own error. Real alloys needn't be random. Denser k-meshes moved three metallic alloys' energies by about 2 mJ/m² or less, which is up to a third of a small one. Six pure metals in this short cell were within 3 mJ/m² of their own records, which is 16% for Ag. Dilute cells from different seeds can be alike, and then understate the error.", "doubts": ["Some of these results are doubtful; see the notes after them."], "fault_energy_mJ_per_m2": {"r2SCAN": 33.9, "HSE06": 51.9, "PBEsol": 29.5}, "agreement": "The methods agree on the sign. They span 22.4, or 58% of their mean size.", "by_cell_r2SCAN_mJ_per_m2": [39.7, 31.0, 31.1], "by_slip_mJ_per_m2": {"r2SCAN": [27.6, 2.9, 32.4, 61.9, 49.9, 35.8, 48.0, 44.2, 52.5, 43.8, 50.2, 80.6, 27.9, 37.2, 31.7, 27.9, 36.7, 22.7], "HSE06": [44.1, 18.2, 49.3, 80.7, 70.1, 52.3, 65.9, 62.1, 70.8, 62.0, 68.7, 106, 45.3, 54.8, 49.0, 44.9, 53.9, 38.9], "PBEsol": [17.9, -9.2, 23.5, 54.0, 84.0, 26.4, 39.3, 32.8, 44.3, 34.9, 41.6, 114, 19.6, 27.9, 22.3, 19.5, 28.3, 13.5]}, "standard_deviation_of_single_slips_r2SCAN_mJ_per_m2": 16.9, "at_the_fault_r2SCAN": {"on_the_coarser_mesh_mJ_per_m2": 47.2, "expansion_along_the_normal_ang": 0.016, "bonds_across_a_plane": {"B–N": {"count": 3.0, "mean_ang": 1.633}, "Ga–N": {"count": 33.0, "mean_ang": 1.943}}}, "before_the_slip_r2SCAN": {"a_ang": 3.13, "c_ang": 5.106, "a_over_the_host's": 0.9832, "bonds_in_the_cell": {"B–N": {"count": 24.0, "mean_ang": 1.66}, "Ga–N": {"count": 264.0, "mean_ang": 1.943}}, "mean_bader_charges_e": {"Ga": 1.66, "B": 2.19, "N": -1.71}, "cell_ang": [[9.391, -5.422, 0.0], [0.0, 10.843, 0.0], [0.0, 0.0, 15.319]], "atoms_ang": ["Ga 1.540 0.852 0.309", "Ga 3.126 3.600 0.321", "Ga 4.720 0.927 0.334", "Ga 6.320 3.547 0.374", "Ga 7.842 1.017 0.335", "B -0.010 9.016 0.253", "Ga 1.493 6.412 0.252", "Ga 3.068 -1.809 0.334", "Ga 4.694 6.304 0.308", "Ga 6.252 -1.800 0.331", "Ga 7.872 -4.595 0.330", "Ga 0.004 3.627 0.312", "N 1.626 0.913 2.242", "N 3.121 3.583 2.254", "N 4.911 1.026 2.286", "N 6.248 3.327 2.351", "N 7.580 1.038 2.340", "N 0.000 9.003 1.928", "N 1.508 6.346 2.213", "N 3.175 -1.770 2.261", "N 4.696 6.272 2.245", "N 6.235 -1.809 2.267", "N 7.828 -4.582 2.269", "N -0.036 3.631 2.245", "Ga 3.230 1.776 2.924", "Ga 4.720 4.443 2.879", "B 6.196 1.770 2.854", "Ga 7.836 4.397 2.822", "Ga -0.083 7.271 2.826", "Ga 1.525 -0.933 2.778", "Ga 3.124 7.236 2.871", "Ga 4.728 -0.806 2.932", "Ga 6.257 -3.630 2.880", "Ga 7.781 -0.847 2.871", "Ga 0.024 1.796 2.888", "Ga 1.556 4.524 2.856", "N 3.346 1.659 4.881", "N 4.700 4.524 4.800", "N 6.042 1.683 4.645", "N 7.829 4.462 4.777", "N -0.029 7.252 4.776", "N 1.538 -0.914 4.706", "N 3.140 7.289 4.818", "N 4.678 -0.644 4.897", "N 6.250 -3.575 4.814", "N 7.839 -0.909 4.802", "N 0.070 1.783 4.832", "N 1.601 4.490 4.785", "Ga 1.648 0.834 5.471", "Ga 3.174 3.547 5.415", "B 4.692 0.910 5.360", "Ga 6.229 3.522 5.371", "Ga 7.732 0.927 5.345", "Ga 0.038 9.056 5.476", "Ga 1.561 6.320 5.412", "Ga 3.102 -1.715 5.456", "Ga 4.689 6.328 5.451", "Ga 6.232 -1.736 5.441", "Ga 7.829 -4.535 5.406", "Ga 0.021 3.612 5.448", "N 1.596 0.650 7.449", "N 3.121 3.570 7.323", "N 4.721 0.940 7.058", "N 6.284 3.629 7.333", "N 7.855 0.942 7.291", "N 0.230 9.174 7.432", "N 1.573 6.294 7.346", "N 2.903 -1.664 7.428", "N 4.653 6.340 7.392", "N 6.225 -1.783 7.373", "N 7.818 -4.518 7.339", "N 0.035 3.581 7.391", "Ga 3.153 1.770 7.960", "Ga 4.660 4.490 8.016", "Ga 6.257 1.796 7.913", "Ga 7.887 4.518 7.977", "Ga 0.046 7.276 7.942", "B 1.571 -0.890 7.982", "Ga 3.073 7.298 7.993", "Ga 4.625 -0.828 7.901", "Ga 6.250 -3.610 7.993", "Ga 7.842 -0.880 7.977", "Ga 0.032 1.732 7.981", "Ga 1.616 4.494 8.045", "N 3.134 2.058 9.956", "N 4.470 4.391 9.985", "N 6.284 1.795 9.868", "N 7.801 4.492 9.910", "N 0.039 7.197 9.853", "N 1.558 -0.873 9.649", "N 3.101 7.248 9.928", "N 4.680 -0.825 9.853", "N 6.226 -3.636 9.933", "N 7.877 -0.886 9.922", "N -0.013 1.793 9.908", "N 1.791 4.414 10.016", "Ga 1.596 0.921 10.468", "B 3.125 3.630 10.525", "Ga 4.679 0.988 10.526", "Ga 6.196 3.604 10.522", "Ga 7.878 0.938 10.568", "Ga 0.031 9.007 10.489", "Ga 1.563 6.305 10.595", "Ga 3.101 -1.754 10.466", "Ga 4.631 6.278 10.541", "Ga 6.256 -1.777 10.518", "Ga 7.815 -4.541 10.558", "Ga 0.072 3.597 10.537", "N 1.554 0.824 12.424", "N 3.102 3.636 12.199", "N 4.746 0.929 12.443", "N 6.270 3.627 12.450", "N 8.070 1.060 12.546", "N 0.008 8.782 12.467", "N 1.330 6.475 12.563", "N 3.110 -1.772 12.421", "N 4.643 6.336 12.474", "N 6.294 -1.764 12.465", "N 7.833 -4.591 12.493", "N -0.001 3.605 12.463", "Ga 3.123 1.825 13.006", "Ga 4.669 4.493 13.042", "Ga 6.339 1.824 13.073", "Ga 7.885 4.410 13.132", "B -0.003 7.292 13.032", "Ga 1.497 -0.993 13.127", "Ga 3.057 7.265 13.081", "Ga 4.687 -0.883 13.081", "Ga 6.262 -3.617 13.088", "Ga 7.881 -0.821 13.109", "Ga 0.006 1.786 13.079", "Ga 1.552 4.566 13.034", "N 3.111 1.782 14.964", "N 4.739 4.474 15.004", "N 6.257 1.799 14.969", "N 8.032 4.364 15.097", "N -0.020 7.475 14.890", "N 1.335 -1.038 15.080", "N 3.134 7.236 15.007", "N 4.650 -0.897 15.019", "N 6.295 -3.642 15.024", "N 7.831 -0.834 15.048", "N 0.002 1.808 15.009", "N 1.577 4.553 14.977"]}, "notes_on_the_results": {"doubts": ["After a slip an atom relaxed by 0.67 Å, so that plane may not have kept its fault."]}, "run_times": ["r²SCAN relaxation of the perfect crystal, in the DFT code (4 atoms): 12 s on 8 vCPUs (AMD EPYC).", "r²SCAN relaxation and single point of the perfect alloy, in the DFT code, 3 runs (144 atoms): 349 to 670 s each on 16 vCPUs (AMD EPYC).", "r²SCAN relaxation and single point of the alloy, slipped on one plane, in the DFT code, 54 runs (144 atoms): 339 to 1,521 s each on 16 vCPUs (AMD EPYC).", "HSE06 single points on r²SCAN's structures, in the DFT code (144 atoms): 175 s on one H200.", "PBEsol search for the perfect crystal's volume, in the DFT code (4 atoms): 4 s on 8 vCPUs (AMD EPYC).", "PBEsol single points on r²SCAN's structures, in the DFT code, 19 runs (144 atoms): 123 to 145 s each on 16 vCPUs (AMD EPYC)."]}